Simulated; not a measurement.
{"formula": "C8H12Cd2O11", "space_group": "P-1", "property": "band gap", "method": {"name": "HSE06, without phonons or spin–orbit coupling, but for the values that name the coupling", "program": "dft"}, "structure": {"cell": {"a": 7.433, "b": 7.862, "c": 11.613, "alpha": 72.68, "beta": 86.64, "gamma": 66.64}, "sites": [["Cd", "2i", 0.0111, 0.3211, 0.2672], ["Cd", "2i", 0.39, 0.8555, 0.7409], ["H", "2i", 0.0209, 0.1361, 0.6412], ["H", "2i", 0.0821, 0.1252, 0.9033], ["H", "2i", 0.1268, 0.2803, 0.6142], ["H", "2i", 0.2217, 0.3459, 0.9348], ["H", "2i", 0.234, 0.8522, 0.1663], ["H", "2i", 0.3401, 0.8088, 0.0312], ["H", "2i", 0.3661, 0.4394, 0.8662], ["H", "2i", 0.3474, 0.5734, 0.395], ["H", "2i", 0.3935, 0.0654, 0.1037], ["H", "2i", 0.4113, 0.13, 0.8619], ["H", "2i", 0.4308, 0.2576, 0.6536], ["H", "2i", 0.431, 0.2335, 0.5086], ["C", "2i", 0.0102, 0.8053, 0.9329], ["C", "2i", 0.0252, 0.8911, 0.0308], ["C", "2i", 0.2308, 0.7889, 0.0944], ["C", "2i", 0.2575, 0.634, 0.5602], ["C", "2i", 0.2806, 0.5756, 0.1567], ["C", "2i", 0.3127, 0.959, 0.3777], ["C", "2i", 0.4117, 0.5957, 0.4689], ["C", "2i", 0.4776, 0.7627, 0.4226], ["O", "2i", 0.1338, 0.2398, 0.0747], ["O", "2i", 0.1281, 0.566, 0.5691], ["O", "2i", 0.146, 0.5341, 0.2099], ["O", "2i", 0.1398, 0.7855, 0.8573], ["O", "2i", 0.1426, 0.9749, 0.3557], ["O", "2i", 0.1404, 0.1498, 0.6592], ["O", "2i", 0.2762, 0.3794, 0.8562], ["O", "2i", 0.2663, 0.7296, 0.6286], ["O", "2i", 0.3492, 0.1102, 0.3584], ["O", "2i", 0.4553, 0.4575, 0.1526], ["O", "2i", 0.4671, 0.99, 0.8709]], "relaxed_in": "r²SCAN+rVV10", "starting_structure": "a measured one from the Crystallography Open Database"}, "values": {"band_gap_eV": 6.16, "gap_type": "direct", "valence_top_at": "Γ", "conduction_bottom_at": "Γ", "least_direct_gap_eV": 6.16, "band_gap_with_spin_orbit_eV": 6.16}, "ground_state": {"method": "r²SCAN+rVV10", "program": "dft", "energy_above_hull_meV_per_atom": 87, "band_gap_eV": 4.89, "magnetic_order": "none"}, "notes_on_the_results": {"notes": ["Spin–orbit coupling doesn't change the gap in r²SCAN on this structure, and so is taken not to change HSE06's."], "on_the_method": {"known_error": "In our tests on 19 crystals other than halides to which it gave over 6 eV, HSE06 missed the measured gap, mostly an edge of absorption, by 0.65 eV on average, and was usually too narrow."}}, "run_times": {"this_property": ["HSE06 single point with band energies (66 atoms, 12 k-points, bands at 8 k-points): 57 s on 16 vCPUs (AMD EPYC).", "r²SCAN single point, 2 runs (66 atoms): 11 s (18 k-points) and 29 s (75 k-points) on 16 vCPUs (AMD EPYC).", "r²SCAN single point with band energies, 2 runs (66 atoms, 18 k-points): 22 s (bands at 25 k-points) and 51 s (bands at 95 k-points) on 16 vCPUs (AMD EPYC).", "r²SCAN+SOC single point with band energies (66 atoms, 18 k-points, with a search for the band edges over many further k-points): 27 s on 16 vCPUs (AMD EPYC).", "Together these used 53 vCPU-minutes.", "Of these, the runs added for a study of the band edges with spin–orbit coupling (methods run: r²SCAN, r²SCAN+SOC) used 37 vCPU-minutes.", "A calculation may also rest on runs that weren't added for it."]}}